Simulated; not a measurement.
{"formula": "Sc2PtSi2", "space_group": "Immm", "property": "orbital make-up of the electronic states", "method": {"name": "r²SCAN, with Löwdin's projections of the states", "program": "our DFT code", "known_error": "In our tests on 61 crystals, our DFT code and VASP agreed within 0.05 eV on a centre and 1 point on a share nine times in ten, but another choice of orbitals often changes a share by 10 to 60% of itself, and typically moves a centre by 0.1 eV, or by 0.3 for an early metal's d and 0.7 for a metal's p."}, "notes": ["Our DFT code projects the states on free atoms' orbitals, made orthogonal by Löwdin's method, and our own script averages over energy, so counts and shares are approximate.", "A shell's centre is the mean energy of the middle 80% of its filled states, over all its element's atoms, and its marks are the means around their 10% and 90% points. Its count includes its share of the bonds, so a formally empty shell has one too.", "Energies are from the Fermi level, and states are counted down to −12 eV, or −17 for Sc 3d and Si 3p. A shell may have gaps between its marks, so its centre is a mean and needn't be a level. Weight in a distant band can pull a mark far out, and the centre too.", "Densities of states are of both spins, and are converged to about 5%, except beside narrow peaks and in dips. Those at the Fermi level are averaged over about 0.1 eV, so beside a steep edge they take in its tail.", "The rest of the states lies in shells that aren't named, such as most elements' outer s, or in no orbital, as between the atoms. Most metals' empty p shells aren't projected on, so their neighbours' counts and shares take in part of that weight.", "The d shell of Sc is wide enough to take in part of the neighbours' states, so its weight in the filled states and at the Fermi level can be too high.", "These states are calculated without spin–orbit coupling, which would split Pt 5d."], "caution": "The crystal's structure or ground state is in some doubt; see the notes after the results.", "structure": {"cell": {"a": 3.867, "b": 5.314, "c": 8.303}, "sites": [["Sc", "4i", 0, 0, 0.2925], ["Pt", "2b", 0, 0.5, 0.5], ["Si", "4g", 0, 0.2753, 0]], "relaxed_in": "r²SCAN", "starting_structure": "a calculated one from the Alexandria database"}, "values": {"filled_shells": {"Sc 3d": {"electrons_per_atom": 1.9, "centre_eV": -1.92, "lower_mark_eV": -6.2, "upper_mark_eV": -0.2}, "Pt 5d": {"electrons_per_atom": 8.9, "centre_eV": -4.45, "lower_mark_eV": -6.4, "upper_mark_eV": -2.5}, "Si 3p": {"electrons_per_atom": 3.1, "centre_eV": -3.73, "lower_mark_eV": -7.5, "upper_mark_eV": -1.1}}, "states_at_the_fermi_level_per_eV_per_atom": 0.61, "mean_states_per_eV_per_atom_in_ranges_from_the_fermi_level": {"−1.5 to 0 eV": 0.55, "−0.3 to 0 eV": 0.69, "0 to 0.3 eV": 0.53, "0 to 1.5 eV": 0.51}, "shares_at_the_fermi_level_percent": {"Sc 3d": 64, "Si 3p": 14, "Pt 5d": 10, "the rest": 13}, "states_at_the_fermi_level_per_eV_per_atom_of_its_element": {"Sc 3d": 0.98, "Pt 5d": 0.3, "Si 3p": 0.21}}, "ground_state": {"method": "r²SCAN", "program": "our DFT code", "energy_above_hull_meV_per_atom": 81, "magnetic_order": "none"}, "notes_on_the_results": {"notes": ["Within 1.5 eV of the Fermi level the density of states, per eV and atom and averaged over about 0.1 eV, is highest (0.70) at −0.20 eV. It stays above half of that from −1.53 to +1.38 eV, which reaches beyond those 1.5 eV. Within 1.5 eV of the Fermi level it is lowest (0.29) at the upper end of that range.", "The remaining notes are on the crystal's structure and ground state.", "Another structure of this formula, one from OQMD in space group P4/mbm, lies 80 meV per atom below the crystal."]}, "run_times": {"this_property": ["Our DFT code, r²SCAN single point with density of states (5 atoms, 11×11×11 k-mesh, 21×21×21 k-mesh for the density of states): 30 s on 16 vCPUs (Intel Xeon)."]}}